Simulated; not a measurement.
{"formula": "AgMn4O8", "space_group": "I4/m", "property": "magnetocrystalline anisotropy and orbital moments", "method": {"name": "r²SCAN with spin–orbit coupling, by second variation with a local stand-in for r²SCAN's exchange–correlation kernel in the spins' response", "program": "dft", "known_error": "On 20 ferromagnetic metals in our tests, given their measured structures and orders, it had the measured easy direction for 15 and the anisotropy constant within a factor of two for 10, but another order can reverse its sign."}, "notes": ["The finest k-mesh has 2,560 points, with 85 empty bands and a smearing of 0.1 eV.", "An element's sites are numbered as they come in the structure.", "The remaining notes are on the crystal's structure and ground state.", "r²SCAN+U can choose the wrong magnetic order, or give one to a crystal that really has none."], "caution": "The crystal's structure or ground state is in some doubt; see the notes after the results.", "values": {"anisotropy_constant_MJ_per_m3": null}, "structure": {"cell": {"a": 9.719, "c": 2.928}, "sites": [["Ag", "2a", 0, 0, 0], ["Mn", "8h", 0.1681, 0.3514, 0], ["O", "8h", 0.1519, 0.802, 0], ["O", "8h", 0.1635, 0.5449, 0]], "relaxed_in": "r²SCAN+U (U = 1.7 eV on Mn)", "starting_structure": "a calculated one from the Open Quantum Materials Database"}, "ground_state": {"method": "r²SCAN+U", "program": "dft", "energy_above_hull_meV_per_atom": 0, "magnetic_order": "ferromagnetic"}, "notes_on_the_results": {"notes": ["None of the figures below is given as a value, since it is an oxide or a halide that comes out as a metal, which is often false and then spoils the anisotropy.", "Spin–orbit coupling is added to the collinear state by second variation. In r²SCAN the spin moments within atomic spheres are Mn 2.79 μB. This calculation leaves out the U, so its moments and gap differ from the ground state's. The net spin moment gives μ₀M = 1.10 T.", "The spins come out lying in the plane at right angles to c. Along c they cost 0.072 meV per magnetic atom more, so K = −0.332 MJ/m³, to within about 0.002 from the k-points and their smearing.", "Orbital moments within atomic spheres, in second variation, with the spins along c and then along a, and positive where parallel to the atom's spin: Mn −0.015 and −0.015; O1 −0.002 and −0.002; O2 0.002 and 0.002 μB.", "The remaining notes are on the crystal's structure and ground state.", "The crystal comes out as a metal with its U, which suits insulators: a U favours moments, and an order of charges or orbitals that would open a gap can be missed."]}, "run_times": {"this_property": ["r²SCAN single point with force-theorem magnetic anisotropy, 2 runs (13 atoms, 320 k-points, spin-polarised): 30 s and 64 s (2,560-point k-mesh for the non-self-consistent bands) on 16 vCPUs (AMD EPYC).", "pymatgen, Ewald sums of magnetic dipoles: 1 s on 4 vCPUs (AMD EPYC).", "Together these used 25 vCPU-minutes."]}}